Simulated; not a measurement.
{"subject": "A step of wet etching: the Ge–Si bond of GeH(GeH₃)₂–SiH₃, attacked in water by HF, with 3 further water molecules", "context": "The cluster is a free molecule that stands for one site of SiGe, with no lattice to hold it. The etchant is met in dilute HF. Clusters and etchants are crossed systematically, so this needn't be a workable etch, and one step's rate isn't a film's etch rate.", "cluster_smiles": "[GeH3][GeH:1]([GeH3])[SiH3:2]", "etchant_smiles": "[FH:3]", "numbered_atoms": "1 is the centre, 2 leaves it, and 3 or an atom like it attacks. Protons on N, O, S and halogens are free to move, so the names are of the starting forms.", "total_charge": 0, "method": {"search": "A learned potential (OrbMol-v2), with a correction for the solvent that we fitted to DFT, searched at random for the complexes, intermediates and saddles, with protons passing directly or by way of the other molecules. It kept only paths on which the named etchant breaks the named bond, though a water may bind the centre too, and which leave the cluster's other bonds whole. So an attack by another of the molecules, on another bond or on a capping group may be faster. Most of that search ran on a quicker network that we taught to copy the potential, which then refined the lowest. All structures are closed shells, so no path by way of radicals, or of the solid's own electrons and holes, was searched.", "structures_and_vibrations": "B3LYP-D4 in PySCF, in a C-PCM continuum of water with SMD's radii (but at least 2 Å for metals), then converged the lowest candidates, followed each saddle downhill to both its ends by relaxations in short steps, and gave the vibrations, by differences of its forces. Its basis is def2-SVP on H to F, and def2-TZVP on heavier atoms without the main groups' f functions, with diffuse functions on N, chalcogens and halogens. Every structure, vibration and energy here is from DFT or beyond. ", "energies": "Final energies are single points by PySCF, in the def2-TZVPD basis with density fitting, in SMD's continuum of water at 25 °C, with SMD18's radii for Br and I and at least 2 Å for each metal. Elements past Kr have def2's scalar-relativistic core potentials, and there is no other relativity, no spin–orbit coupling and no counterpoise correction. The second continuum is C-PCM, with 1.2 times the van der Waals radii (1.32 Å for H, and at least 2.4 Å for metals) and no surface tensions. The values in a vacuum are on the same structures. There most ions with two or more negative charges don't bind their last electrons, which only the basis holds in. CCSD(T) is a composite estimate of its basis limit in a vacuum, with ωB97M-V's solvation energy added: Hartree–Fock in quadruple zeta, MP2's correlation extrapolated from triple and quadruple zeta (both by PySCF), and Psi4's DLPNO-CCSD(T) less its local MP2 in triple zeta, with its normal cut-offs, but for a tight one on pairs and looser ones on triples. The bases are jun-cc-pV(n+d)Z for H, B to F and Al to Cl, cc-pwCVnZ for the d block, and aug-cc-pwCVnZ less its highest diffuse shell for the heavier p block, with core potentials from Cu on. The d block's outer cores and the heavier p block's d shells are correlated, and other cores are frozen. On 14 small reactions of ours, the local approximation was 0.014 eV (0.6% of their mean size) from canonical CCSD(T) on average, and at most 0.04 eV (3%), and bound every complex a little too weakly.", "charges_and_bond_orders": "Charges, Wiberg's bond orders (both in intrinsic atomic orbitals) and frontier levels are ωB97M-V's in SMD. Atoms are numbered by their lines in that point's own structure, and angles are in degrees.", "free_energies": "A free energy adds to each method's energy the zero-point and thermal terms of a rigid rotor and harmonic oscillator, with Grimme's free-rotor entropy for soft modes, at 1 mol/L. Each state is the lowest arrangement that was found for it, with no symmetry number or entropy of conformers, so values are for one bond. Changes of conformer and of hydrogen bonds, the moves of protons away from an intermediate's centre or within the reactants' and products' complexes, and a metal's uptake of water are all taken to be fast.", "barriers_and_rates": "The barrier is the largest rise in free energy along the path, from the separate reactants, their complex, or any intermediate that is reached before that rise's top. B3LYP-D4, with estimated thermal terms, judges which minima off the path are so reached. But where such a minimum seemed deep enough to raise the barrier, and its way in lay within about 30 kJ/mol of that top, ωB97M-V at 25 °C settles it for all methods. Every method's barrier is along the path that is lowest by ωB97M-V, which needn't be its own lowest. Rates are Eyring's, with no tunnelling or recrossing. The continuum is that of pure water at 25 °C at every temperature, which is a rough stand-in for a hot or concentrated bath, and its own entropy is counted in the energy. Bringing molecules together costs a gas's entropy here, so a barrier from the separate reactants probably grows too fast with temperature, by roughly 15 kJ/mol in 100 K, and these rates give no reliable activation energy."}, "known_errors": "These calculations missed their check against measurements, in every method. On 31 measured rates of molecules in water, ωB97M-V's barriers are 13 kJ/mol (17%) off on average, which is over a hundredfold in rate. It orders 49 of 53 clearly different pairs of molecules' rates rightly, but its differences are about as far off as the measured ones are large. Against 19 etch rates of Si, Ge and their compounds, each taken as one site's barrier, it's 27 kJ/mol (30%) off, and orders only 16 of 21 clear pairs rightly, so it doesn't predict selectivities. Its 22 activation energies are 30 kJ/mol (51%) too low on average. No molecule tested an oxidation, fluoride's attack on Si, or any bond of Si or Ge but Si–O, and nothing tested HfO₂, ZrO₂, a low-k film or any III–V compound but AlN. For bonds of Ge, ωB97M-V rightly makes SiGe slower than Si in TMAH, but with a barrier 40 kJ/mol (46%) too high. That of Ge in H₂O₂ is 57 (83%) too high, which wrongly makes it slower than Si there, though it really etches far faster. In our own tests, three new searches in place of the one, with an earlier and less thorough way of following them up, moved 102 barriers by 4 kJ/mol (6%) on average, 13 of them by over 10, and by at most 26. Converging and vibrating the structures again in a triple-zeta basis on every atom moved 21 smaller cases' barriers by 1.2 kJ/mol (1.4%) on average, and by at most 4. The forces leave out the grid's response. Adding it, on a finer grid, moved 34 structures' free energies by 0.3 kJ/mol on average (0.4% of a typical barrier), and by at most 3.", "separate_reactants": {"about": "The zero of every level is the cluster alone at 1 mol/L, and the etchant together with its waters at 1 mol/L, each in the continuum.", "cluster": {"centre": "Ge2", "centre's_charge": -0.03, "centre's_neighbours": [{"atoms": "Ge2–Si1", "group": "SiH₃, which leaves", "length_ang": 2.389, "bond_order": 1.0, "charge": 0.44}, {"atoms": "Ge2–Ge3", "group": "GeH₃", "length_ang": 2.439, "bond_order": 0.99, "charge": 0.28, "angle_from_the_leaving_atom": 110}, {"atoms": "Ge2–Ge4", "group": "GeH₃", "length_ang": 2.439, "bond_order": 0.99, "charge": 0.28, "angle_from_the_leaving_atom": 111}, {"atoms": "Ge2–H8", "group": "H", "length_ang": 1.548, "bond_order": 0.96, "charge": -0.06, "angle_from_the_leaving_atom": 109}], "highest_filled_eV": -9.323, "lowest_empty_eV": 1.135}, "etchant_with_its_waters": {"molecules": "HF + 3 H₂O", "highest_filled_eV": -11.694}}, "mechanism": "direct: no adduct of the new group was found to lie on the path", "lowest_path_found": [{"point": "the reactants' complex", "molecules": "Ge₃SiH₁₀ + HF + 3 H₂O", "free_energy_at_25_C_kJ_per_mol": {"ωB97M-V": 27.7, "PBE0-D3(BJ)": 25.8, "r²SCAN-D4": 27.4, "LC-ωPBE-D3(BJ)": 26.0, "ωB97M-V in C-PCM": 44.5}, "energy_without_thermal_terms_by_ωB97M-V_kJ_per_mol": -23.6, "centre": "Ge2", "centre's_charge": -0.03, "centre's_neighbours": [{"atoms": "Ge2–Si4", "group": "SiH₃, which leaves", "length_ang": 2.39, "bond_order": 0.99, "charge": 0.45}, {"atoms": "Ge2–Ge1", "group": "GeH₃", "length_ang": 2.441, "bond_order": 0.99, "charge": 0.27, "angle_from_the_leaving_atom": 110}, {"atoms": "Ge2–Ge3", "group": "GeH₃", "length_ang": 2.44, "bond_order": 0.99, "charge": 0.29, "angle_from_the_leaving_atom": 111}, {"atoms": "Ge2–H12", "group": "H", "length_ang": 1.547, "bond_order": 0.96, "charge": -0.06, "angle_from_the_leaving_atom": 109}]}, {"point": "saddle 1", "what": "Between the two ends of its descents, Ge2–F5 forms, Ge2–Si4 breaks and H19 moves from F5 to Si4.", "unstable_mode_per_cm": "1069i", "that_mode_mostly_changes": ["F5–H19", "Si4–H19"], "free_energy_at_25_C_kJ_per_mol": {"ωB97M-V": 198.5, "PBE0-D3(BJ)": 196.9, "r²SCAN-D4": 189.0, "LC-ωPBE-D3(BJ)": 201.0, "ωB97M-V in C-PCM": 224.0}, "energy_without_thermal_terms_by_ωB97M-V_kJ_per_mol": 156.3, "centre": "Ge2", "centre's_charge": 0.19, "centre's_neighbours": [{"atoms": "Ge2–Si4", "group": "SiH₄, which leaves", "length_ang": 2.672, "bond_order": 0.46, "charge": 0.6}, {"atoms": "Ge2–Ge1", "group": "GeH₃", "length_ang": 2.442, "bond_order": 0.97, "charge": 0.33, "angle_from_the_leaving_atom": 113}, {"atoms": "Ge2–Ge3", "group": "GeH₃", "length_ang": 2.446, "bond_order": 0.97, "charge": 0.33, "angle_from_the_leaving_atom": 112}, {"atoms": "Ge2–F5", "group": "F", "length_ang": 2.915, "bond_order": 0.06, "charge": -0.66, "hydrogen_bonds_accepted": 3, "angle_from_the_leaving_atom": 63}, {"atoms": "Ge2–H12", "group": "H", "length_ang": 1.547, "bond_order": 0.92, "charge": -0.04, "angle_from_the_leaving_atom": 76}], "other_changing_bonds": [{"atoms": "Si4–H19", "length_ang": 1.756, "bond_order": 0.41}, {"atoms": "F5–H19", "length_ang": 1.389, "bond_order": 0.18}]}, {"point": "the products' complex", "molecules": "Ge₃H₇F + SiH₄ + 3 H₂O", "free_energy_at_25_C_kJ_per_mol": {"ωB97M-V": 19.2, "PBE0-D3(BJ)": 42.7, "r²SCAN-D4": 33.9, "LC-ωPBE-D3(BJ)": 30.5, "ωB97M-V in C-PCM": 42.8}, "energy_without_thermal_terms_by_ωB97M-V_kJ_per_mol": -21.5, "centre": "Ge2", "centre's_charge": 0.6, "centre's_neighbours": [{"atoms": "Ge2–Si4", "group": "SiH₄, which leaves", "length_ang": 4.792, "bond_order": 0, "charge": 0.57}, {"atoms": "Ge2–Ge1", "group": "GeH₃", "length_ang": 2.443, "bond_order": 0.97, "charge": 0.28}, {"atoms": "Ge2–Ge3", "group": "GeH₃", "length_ang": 2.444, "bond_order": 0.97, "charge": 0.27}, {"atoms": "Ge2–F5", "group": "F", "length_ang": 1.855, "bond_order": 0.54, "charge": -0.57, "hydrogen_bonds_accepted": 2}, {"atoms": "Ge2–H12", "group": "H", "length_ang": 1.545, "bond_order": 0.94, "charge": -0.07}]}], "barrier": {"at_25_C_kJ_per_mol": {"ωB97M-V": 198.5, "PBE0-D3(BJ)": 196.9, "r²SCAN-D4": 189.0, "LC-ωPBE-D3(BJ)": 201.0, "ωB97M-V in C-PCM": 224.0}, "range_over_the_methods_kJ_per_mol": 35.0, "that_range_as_percent_of_ωB97M-V's_barrier": 18, "by_ωB97M-V_it_runs": "from the separate reactants to saddle 1", "its_parts_by_ωB97M-V_kJ_per_mol": {"energy_in_a_vacuum": 224.6, "the_continuum": -68.3, "zero_point_energy": -6.3, "thermal_enthalpy": 3.3, "minus_T_times_entropy": 45.2}, "the_same_rise_by_the_structures'_B3LYP-D4_kJ_per_mol": 196.3}, "rates": [{"celsius": 25, "barrier_by_ωB97M-V_kJ_per_mol": 198.5, "log10_of_the_rate_per_second_with_1_mol_per_L_of_etchant": {"ωB97M-V": -22.0, "PBE0-D3(BJ)": -21.7, "r²SCAN-D4": -20.3, "LC-ωPBE-D3(BJ)": -22.4, "ωB97M-V in C-PCM": -26.4}, "log10_of_the_dilute_rate_constant_from_the_separate_reactants_by_ωB97M-V_L_per_mol_s": -22.0}, {"celsius": 80, "barrier_by_ωB97M-V_kJ_per_mol": 207.4, "log10_of_the_rate_per_second_with_1_mol_per_L_of_etchant": {"ωB97M-V": -17.8, "PBE0-D3(BJ)": -17.6, "r²SCAN-D4": -16.4, "LC-ωPBE-D3(BJ)": -18.2, "ωB97M-V in C-PCM": -21.6}}], "net_reaction": {"about": "That bond's reaction with the neutral reagent, between separate molecules in the continuum with no explicit water, each at 1 mol/L but for water, which is pure. Against eight measured equilibria, ωB97M-V's net reactions are 28 kJ/mol (109%) too favourable for the four in which HF replaces a borate's OH, and 6 (47%) off on average for the rest. Against the NBS tables (Wagman et al., J. Phys. Chem. Ref. Data 11, Suppl. 2, 1982), ωB97M-V in SMD hydrates a lone HF 14 kJ/mol (43%) too weakly, and a water 4 kJ/mol (16%) too strongly, which by itself makes the side with HF too high.", "smiles": "F + [SiH3][GeH]([GeH3])[GeH3] >> [F][GeH]([GeH3])[GeH3] + [SiH4]", "free_energy_at_25_C_kJ_per_mol": {"ωB97M-V": -32.9, "PBE0-D3(BJ)": -14.2, "r²SCAN-D4": -28.6, "LC-ωPBE-D3(BJ)": -21.5, "CCSD(T)": -19.7, "ωB97M-V in C-PCM": -27.2}, "energy_without_thermal_terms_by_ωB97M-V_kJ_per_mol": -21.4}, "other_saddles_or_held_points": {"about": "These are the structures' own B3LYP-D4 energies, with no thermal terms, above the reactants' complex. None is on the paths above.", "list": [{"between": ["the products' complex", "an intermediate with the bond broken and a new group on the centre"], "is_a_saddle": true, "energy_kJ_per_mol": 172.0, "changing_bonds_ang": ["Si–H 2.12", "O–H 1.23", "O–H 1.06", "O–H 1.19"]}, {"between": ["the reactants' complex", "an intermediate with the bond broken and nothing in its place"], "is_a_saddle": true, "energy_kJ_per_mol": 175.9, "changing_bonds_ang": ["Ge–Si 2.66", "Si–H 1.79", "F–H 1.35"]}, {"between": ["the reactants' complex", "an intermediate with the bond broken and a new group on the centre"], "is_a_saddle": true, "energy_kJ_per_mol": 191.7, "changing_bonds_ang": ["Ge–Si 3.22", "Ge–F 1.89"]}]}, "starts_in_the_search": 8424, "series": ["GeH–SiH₃, with SiH₃ or GeH₃ on the centre, in which what changes is the number of GeH₃ groups on the centre", "GeH(GeH₃)₂–SiH₃ with each etchant"], "structures_ang": {"the separate cluster": ["Si -0.802 1.005 1.896", "Ge -0.627 -0.116 -0.207", "Ge 0.534 1.290 -1.828", "Ge 0.560 -2.231 0.048", "H -1.515 0.162 2.893", "H -1.540 2.289 1.757", "H 0.556 1.301 2.423", "H -2.052 -0.408 -0.736", "H 0.637 0.581 -3.195", "H 1.963 1.597 -1.334", "H -0.204 2.631 -2.033", "H -0.168 -3.163 1.040", "H 0.675 -2.961 -1.307", "H 1.985 -1.978 0.582"], "the reactants' complex": ["Ge -0.933 1.321 -0.632", "Ge -0.099 0.621 1.553", "Ge -1.446 -1.240 2.373", "Si -0.169 2.452 3.088", "F -0.320 -2.345 -3.094", "O 0.699 -2.440 -0.907", "O 2.403 -0.419 -1.321", "O 1.066 0.016 -3.699", "H -1.305 0.102 -1.498", "H -2.200 2.183 -0.446", "H 0.113 2.162 -1.394", "H 1.367 0.145 1.421", "H -1.416 -2.413 1.367", "H -2.915 -0.801 2.544", "H -0.931 -1.760 3.731", "H 0.648 3.593 2.593", "H 0.350 2.051 4.423", "H -1.571 2.918 3.252", "H 0.077 -2.406 -2.151", "H 1.355 -1.684 -0.939", "H 0.066 -2.214 -0.205", "H 1.981 -0.146 -2.173", "H 2.221 0.305 -0.703", "H 0.468 0.769 -3.574", "H 0.491 -0.772 -3.610"], "saddle 1": ["Ge 1.171 -1.930 0.335", "Ge -0.926 -1.018 1.190", "Ge -2.938 -0.857 -0.192", "Si -0.579 1.159 2.701", "F -0.026 1.394 -0.177", "O 2.330 0.655 -3.100", "O -0.455 0.475 -2.639", "O 2.632 1.499 -0.403", "H 1.268 -1.649 -1.169", "H 2.341 -1.275 1.089", "H 1.150 -3.445 0.601", "H -1.228 -1.513 2.624", "H -3.284 0.625 -0.404", "H -4.084 -1.579 0.537", "H -2.648 -1.538 -1.538", "H -1.943 1.094 3.265", "H -0.212 2.548 2.352", "H 0.436 0.537 3.575", "H -0.413 0.765 0.999", "H 2.561 0.941 -2.189", "H 1.357 0.531 -3.049", "H -0.781 -0.435 -2.562", "H -0.360 0.786 -1.706", "H 1.654 1.465 -0.269", "H 2.976 0.767 0.130"], "the products' complex": ["Ge 2.421 0.672 -0.439", "Ge 1.363 -1.450 0.147", "Ge -0.825 -2.020 -0.784", "Si -0.700 1.507 -3.010", "F 1.061 -1.327 1.973", "O -1.547 1.382 1.429", "O 0.915 1.439 2.799", "O -1.645 -1.110 2.632", "H 3.519 1.000 0.589", "H 1.378 1.800 -0.474", "H 3.050 0.510 -1.836", "H 2.350 -2.639 0.124", "H -1.738 -0.784 -0.794", "H -0.615 -2.520 -2.224", "H -1.464 -3.134 0.066", "H 0.070 2.644 -3.572", "H -1.263 1.894 -1.695", "H 0.196 0.338 -2.843", "H -1.698 0.472 1.780", "H -1.806 1.153 -3.935", "H -1.412 1.260 0.476", "H 1.149 0.507 2.651", "H 0.075 1.536 2.298", "H -0.703 -1.314 2.468", "H -2.131 -1.814 2.176"]}, "run_times": ["search by a learned potential (OrbMol-v2) plus a model of solvation (25 atoms): 541 s on 32 vCPUs (Intel Xeon).", "convergence of saddles, with the descents to their ends, by B3LYP-D4 in C-PCM water, in PySCF, 12 runs (25 atoms): 73 to 2,020 s each on 8 vCPUs (AMD EPYC).", "relaxation of the lowest candidates by B3LYP-D4 in C-PCM water, in PySCF, 2 runs (25 atoms): 473 to 544 s each on 8 vCPUs (AMD EPYC, Intel Xeon).", "vibrations by B3LYP-D4 in C-PCM water, in PySCF, 4 runs (14 to 25 atoms): 206 to 948 s each on 16 vCPUs (AMD EPYC, Intel Xeon).", "def2-TZVPD single points in PySCF, in four functionals in SMD water, and in ωB97M-V also in C-PCM and a vacuum, 9 runs (2 to 25 atoms): 11 to 1,131 s each on 4 vCPUs (AMD EPYC, Intel Xeon).", "search by a learned potential (OrbMol-v2) plus a model of solvation, 3 runs (11 to 14 atoms): 20 to 238 s each on 16 vCPUs (AMD EPYC).", "relaxation of the lowest candidates by B3LYP-D4 in C-PCM water, in PySCF, 5 runs (2 to 14 atoms): 12 to 118 s each on 4 vCPUs (AMD EPYC).", "vibrations by B3LYP-D4 in C-PCM water, in PySCF, 4 runs (2 to 11 atoms): 7 to 311 s each on 4 vCPUs (AMD EPYC).", "search by a learned potential (OrbMol-v2) plus a model of solvation, 2 runs (2 to 5 atoms): 11 to 16 s each on 4 vCPUs (AMD EPYC)."]}